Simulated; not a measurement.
{"formula": "Y2Ir4ZnGe3", "space_group": "P-4m2", "property": "Mössbauer parameters", "of": {"nucleus": "193Ir"}, "method": {"name": "r²SCAN", "program": "dft", "known_error": "These runs use's own PAW data, which differ from the ground state's."}, "notes": ["Spin–orbit coupling is left out, which can move the gradients at and beside Ir. In our tests it moved some heavy elements' by next to nothing, and Bi's in Bi₂Se₃ by over half."], "structure": {"cell": {"a": 4.143, "c": 10.28}, "sites": [["Y", "2g", 0, 0.5, 0.2494], ["Ir", "1a", 0, 0, 0], ["Ir", "1b", 0.5, 0.5, 0], ["Ir", "2g", 0, 0.5, 0.6356], ["Zn", "1c", 0.5, 0.5, 0.5], ["Ge", "1d", 0, 0, 0.5], ["Ge", "2g", 0, 0.5, 0.8689]], "relaxed_in": "r²SCAN", "starting_structure": "a calculated one from the Alexandria database"}, "values": {"sites": {"Ir1": {"isomer_shift_mm_per_s": -0.48, "quadrupole_splitting_mm_per_s": 1.66, "Vzz_1e21_V_per_m2": 10.7, "asymmetry": 0, "Vzz_axis": "along c"}, "Ir2": {"isomer_shift_mm_per_s": -0.51, "quadrupole_splitting_mm_per_s": 1.48, "Vzz_1e21_V_per_m2": 9.62, "asymmetry": 0, "Vzz_axis": "along c"}, "Ir3": {"isomer_shift_mm_per_s": 0.97, "quadrupole_splitting_mm_per_s": 2.23, "Vzz_1e21_V_per_m2": 14.3, "asymmetry": 0.23, "Vzz_axis": "at right angles to c"}}, "mean_isomer_shift_mm_per_s": 0.24}, "ground_state": {"method": "r²SCAN", "program": "dft", "energy_above_hull_meV_per_atom": 47, "magnetic_order": "none"}, "notes_on_the_results": {"notes": ["The parameters are for atoms at rest. Velocities are for the γ ray of 73 keV. The splitting has the sign of eQVzz, for the ground level's tabulated quadrupole moment Q of +751 mb (Stone, IAEA, INDC(NDS)-0833, 2021). A site's number counts its element's sites in the structure's order.", "By Löwdin's projections in the DFT code, Ir1's d orbitals hold 8.11 electrons, and dxy + dx²−y² − (dxz + dyz)/2 − dz² is −0.17, with z along the axis of Vzz; Ir2's d orbitals hold 8.11 electrons, and dxy + dx²−y² − (dxz + dyz)/2 − dz² is −0.16, with z along the axis of Vzz; Ir3's d orbitals hold 8.30 electrons, and dxy + dx²−y² − (dxz + dyz)/2 − dz² is −0.14, with z along the axis of Vzz. These counts move charge from anions to cations, so they compare only between sites with like neighbours, and to about 0.03 electron. A positive imbalance makes Vzz more positive, but uneven p orbitals, which aren't counted, often outweigh it.", "The isomer shift is against Ir metal, from the density at the nucleus by a straight line that is fitted to the measured shifts of 7 sites. So few sites make the known error itself unsure, and five of them are complex ions, which we calculated in salts of our own choice."]}, "run_times": {"this_property": ["r²SCAN single point with electric field gradients (10 atoms, 2,250 k-points): 95 s on 4 vCPUs (Intel Xeon).", "r²SCAN single point with electric field gradients on a coarser k-mesh as a check (10 atoms, 1,024 k-points): 1.7 min on 4 vCPUs (Intel Xeon).", "r²SCAN single point (10 atoms, 486 k-points): 43 s on 4 vCPUs (AMD EPYC).", "Together these used 16 vCPU-minutes."]}}